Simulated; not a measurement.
{"formula": "Nb3BrCl7", "space_group": "Cm", "property": "Bader charges", "method": {"name": "r²SCAN+rVV10, with Bader's analysis of the density", "program": "our DFT code", "known_error": "In our tests on over 100 crystals, our DFT code's and VASP's mean charges of an element differed by 0.01 e in the median, and by about 0.3 e at most, in perchlorates, where our DFT code's match a calculation with all the electrons."}, "notes": ["Sites are numbered by element in the order of the structure's list, and are given only where an element's atoms differ by 0.05 e or more.", "A Bader charge is not an oxidation state: in a salt it's usually smaller, and in an alloy it also counts how the atoms share the space.", "Our own script averages the atoms' charges, and gives any maximum of the density on a bond between two like atoms of a non-metal or metalloid to those atoms.", "The remaining notes are on the crystal's structure and ground state.", "r²SCAN+rVV10 can choose the wrong magnetic order, or give one to a crystal that really has none."], "caution": "The crystal's structure or ground state is in some doubt; see the notes after the results.", "structure": {"cell": {"a": 11.736, "b": 6.776, "c": 8.5, "beta": 131.79}, "sites": [["Nb", "2a", 0, 0, 0], ["Nb", "4b", 0.2089, 0.2073, 0.0024], ["Br", "2a", -0.0115, 0, 0.6874], ["Cl", "2a", 0.4291, 0, 0.2628], ["Cl", "2a", 0.5364, 0, 0.7922], ["Cl", "2a", 0.9095, 0, 0.2148], ["Cl", "4b", 0.1796, 0.2468, 0.2588], ["Cl", "4b", 0.2872, 0.2478, 0.7893]], "relaxed_in": "r²SCAN+rVV10", "starting_structure": "a calculated one from the Alexandria database"}, "values": {"mean_charges_e": {"Nb": 1.58, "Br": -0.45, "Cl": -0.61}, "charges_of_unlike_sites_e": {"Cl1": -0.57, "Cl2": -0.63, "Cl3": -0.65, "Cl4": -0.58, "Cl5": -0.63}, "mean_basin_volumes_Å3": {"Nb": 13.3, "Br": 27.2, "Cl": 26.4}}, "ground_state": {"method": "r²SCAN+rVV10", "program": "our DFT code", "energy_above_hull_meV_per_atom": 6, "magnetic_order": "ferromagnetic", "kind_of_order_is_decided_in_this_method": false}, "notes_on_the_results": {"notes": ["The remaining notes are on the crystal's structure and ground state.", "The magnetic order is undecided, since the lowest states are too close to rank with confidence.", "The gap depends on the order: in r²SCAN+rVV10 and on the same k-points, another state, with opposed spins and no net moment, has a gap that is 0.12 eV wider.", "In r²SCAN+rVV10, a gap as narrow as this crystal's is often half the real one, or less."]}, "run_times": {"this_property": ["Our DFT code, r²SCAN+rVV10 single point with Bader charges (11 atoms, 192 k-points, spin-polarised): 63 s on 16 vCPUs (Intel Xeon)."]}}